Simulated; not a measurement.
{"material": "amorphous Ge₀.₉Zr₀.₁O₂ on monolayer WSe₂", "family": "amorphous insulators on monolayer channels", "design": {"channel": "WSe2", "host": "Ge", "guest": "Zr", "share": 0.1, "nitrogen": 0}, "what": "one cell of amorphous Ge₀.₉Zr₀.₁O₂", "formula": "Zr4Ge34O76", "method": "Quenched from the melt with the learned potential PET-MAD, which also gave the vibrations, and relaxed with its cell in r²SCAN (our DFT code). The gap with vibrations is from one snapshot, so its difference from the gap at rest is noisy. A gap is at Γ. It passes over one filled level for every 20 anions, and up to as many empty ones that are spread over fewer than ten atoms. The optical permittivity is from r²SCAN in VASP.", "check_against_measurements": {"summary": "This method failed its check, against 20 barriers for holes by photoemission on MoS₂ and WS₂ of one or more layers. A change of insulator was 1.31 eV off (root mean square), where 0.5 was allowed and predicting no change gives 1.28. The values were 1.0 eV off, and the worst, one each of TiO₂ and ZnO, 2.5 eV. Three changes of channel on silica were 0.95 eV off, against 0.57. Six conduction edges by internal photoemission were from 0.4 eV too low to 1.4 eV too high. These figures are from before hydrogen was tethered to the anions in the melt. The channel's gap, which the barrier for electrons subtracts, is unchecked, as are the density, the permittivity and the bonds.", "properties": {}}, "caveats": ["By our own rule, a cell is partly crystallised if its cations' strongest Bragg peak is over half a perfect crystal's. Glassy ones have 0.15 to 0.4 of it, and some lie between.", "The hybrid's gaps of these glasses can miss those of real films by about 2 eV either way. Silica's is 9.9 eV against a measured 8.9 (Afanas'ev and Stesmans, 2000)."], "quench_ps": 14.7, "partly_crystallised": false, "density_g_cm3": 3.668, "optical_permittivity_zz": 2.656, "gap_ev": {"r2scan": 3.723, "hse06": 4.891, "dielectric_dependent_pbe0": 6.975, "dielectric_dependent_pbe0_with_vibrations": 6.598}, "cations": {"Ge": {"anions_around": 4.0, "median_bond_angstrom": 1.747}, "Zr": {"anions_around": 5.75, "median_bond_angstrom": 2.02}}, "largest_force_left_ev_angstrom": 0.025, "structure_from_learned_potential": {"lattice_angstrom": [[12.165, 0.0, 0.0], [0.0, 12.165, 0.0], [0.0, 0.0, 12.165]], "sites_fractional": [["O", 0.3057, 0.8911, 0.4501], ["O", 0.4102, 0.2026, 0.7138], ["O", 0.2938, 0.4814, 0.3886], ["O", 0.35, 0.2622, 0.9206], ["Ge", 0.3693, 0.6443, 0.7055], ["Ge", 0.2481, 0.9587, 0.3404], ["Ge", 0.8032, 0.5472, 0.6843], ["Ge", 0.6415, 0.185, 0.483], ["O", 0.1583, 0.0651, 0.3678], ["O", 0.3627, 0.694, 0.351], ["O", 0.2172, 0.0922, 0.8153], ["Ge", 0.7219, 0.167, 0.9741], ["O", 0.5897, 0.6685, 0.4353], ["O", 0.8682, 0.1902, 0.662], ["O", 0.7649, 0.1009, 0.4738], ["Zr", 0.8279, 0.9518, 0.8192], ["Ge", 0.6304, 0.7626, 0.3298], ["O", 0.1115, 0.796, 0.0382], ["O", 0.319, 0.3749, 0.5826], ["Ge", 0.1989, 0.9078, 0.9728], ["O", 0.2193, 0.8717, 0.8359], ["Ge", 0.0592, 0.1365, 0.4411], ["O", 0.3501, 0.9973, 0.6498], ["Ge", 0.8211, 0.5901, 0.9469], ["O", 0.3102, 0.6824, 0.948], ["O", 0.8495, 0.4605, 0.9891], ["Ge", 0.9771, 0.564, 0.2546], ["O", 0.7223, 0.4813, 0.3943], ["O", 0.4627, 0.5159, 0.241], ["O", 0.9639, 0.0635, 0.8101], ["O", 0.4788, 0.5294, 1.0], ["O", 0.9464, 0.8846, 0.1763], ["O", 0.2111, 0.3373, 0.1306], ["Ge", 0.1802, 0.3383, 0.601], ["O", 0.6716, 0.2881, 0.5808], ["O", 0.03, 0.4766, 0.1517], ["O", 0.1791, 0.8738, 0.2429], ["O", 0.4541, 0.878, 0.8202], ["O", 0.7854, 0.0255, 0.2448], ["Ge", 0.6268, 0.5372, 0.484], ["Ge", 0.9737, 0.4759, 0.5155], ["Ge", 0.4649, 0.0886, 0.6465], ["O", 0.0947, 0.6695, 0.8459], ["O", 0.6752, 0.5605, 0.6172], ["O", 0.8346, 0.3533, 0.2346], ["O", 0.9529, 0.1823, 0.3587], ["O", 0.1356, 0.2377, 0.5106], ["O", 0.451, 0.1058, 0.0688], ["Ge", 0.3796, 0.4736, 0.5028], ["O", 0.0119, 0.5124, 0.3831], ["Ge", 0.4666, 0.2318, 0.001], ["Ge", 0.0814, 0.101, 0.874], ["O", 0.8173, 0.963, 0.6562], ["O", 0.2713, 0.5536, 0.7602], ["O", 0.0495, 0.6869, 0.2498], ["O", 0.3604, 0.0087, 0.2639], ["O", 0.8374, 0.5812, 0.2287], ["Ge", 0.3374, 0.0455, 0.1287], ["Ge", 0.574, 0.8835, 0.7316], ["O", 0.9042, 0.5813, 0.586], ["Zr", 0.4293, 0.787, 0.4749], ["Ge", 0.1328, 0.2239, 0.0849], ["O", 0.83, 0.2478, 0.9265], ["Ge", 0.5158, 0.4615, 0.1213], ["O", 0.7318, 0.8532, 0.0928], ["O", 0.399, 0.6055, 0.5691], ["O", 0.0957, 0.0041, 0.9832], ["Ge", 0.8083, 0.311, 0.6211], ["O", 0.5173, 0.4442, 0.4779], ["O", 0.8135, 0.4092, 0.7246], ["O", 0.316, 0.9255, 0.0486], ["Ge", 0.4537, 0.6583, 0.9409], ["Ge", 0.339, 0.5726, 0.2853], ["O", 0.6924, 0.8472, 0.7977], ["O", 0.9996, 0.2302, 0.1333], ["Ge", 0.863, 0.0708, 0.5801], ["O", 0.7673, 0.8084, 0.3239], ["O", 0.1006, 0.229, 0.9425], ["O", 0.2148, 0.1185, 0.1318], ["O", 0.5125, 0.1291, 0.5152], ["Ge", 0.2927, 0.2147, 0.7963], ["Ge", 0.3322, 0.8913, 0.7463], ["Zr", 0.8047, 0.18, 0.2862], ["Ge", 0.8068, 0.8917, 0.2113], ["Ge", 0.0668, 0.8118, 0.1865], ["Ge", 0.1688, 0.4709, 0.1097], ["O", 0.6569, 0.4568, 0.1465], ["O", 0.7546, 0.2044, 0.1145], ["O", 0.4674, 0.3288, 0.106], ["O", 0.611, 0.6905, 0.2063], ["Ge", 0.212, 0.5967, 0.8841], ["O", 0.8883, 0.3605, 0.5101], ["O", 0.7399, 0.0348, 0.93], ["Ge", 0.7497, 0.4672, 0.2547], ["O", 0.1901, 0.2987, 0.7389], ["O", 0.518, 0.7651, 0.0109], ["O", 0.694, 0.6375, 0.9908], ["O", 0.0944, 0.4528, 0.5904], ["O", 0.8248, 0.6204, 0.8049], ["Ge", 0.0107, 0.745, 0.9325], ["O", 0.2463, 0.572, 0.1748], ["O", 0.9249, 0.6674, 0.0144], ["O", 0.3129, 0.7715, 0.6641], ["O", 0.593, 0.2226, 0.9345], ["Zr", 0.879, 0.3199, 0.064], ["O", 0.6585, 0.229, 0.3488], ["O", 0.5257, 0.8225, 0.6098], ["Ge", 0.6447, 0.7412, 0.0754], ["O", 0.9394, 0.8439, 0.8684], ["O", 0.1707, 0.4895, 0.9674], ["O", 0.4806, 0.6455, 0.7977], ["O", 0.58, 0.0291, 0.7075], ["O", 0.9957, 0.044, 0.5322], ["O", 0.5339, 0.8587, 0.3678]]}, "structure_after_r2scan": {"lattice_angstrom": [[11.931, -0.34, -0.367], [-0.34, 12.949, -0.09], [-0.367, -0.09, 11.889]], "sites_fractional": [["O", 0.3156, 0.8858, 0.4455], ["O", 0.4086, 0.1843, 0.6992], ["O", 0.285, 0.492, 0.3747], ["O", 0.3572, 0.239, 0.9182], ["Ge", 0.3482, 0.6489, 0.6983], ["Ge", 0.247, 0.9604, 0.3476], ["Ge", 0.8126, 0.5352, 0.69], ["Ge", 0.6327, 0.1675, 0.4791], ["O", 0.1385, 0.0329, 0.3877], ["O", 0.3765, 0.6899, 0.3358], ["O", 0.212, 0.085, 0.8027], ["Ge", 0.7324, 0.1645, 0.9744], ["O", 0.6069, 0.6768, 0.4429], ["O", 0.8643, 0.2032, 0.6747], ["O", 0.7683, 0.1088, 0.4784], ["Zr", 0.8261, 0.952, 0.8243], ["Ge", 0.6433, 0.762, 0.3337], ["O", 0.1101, 0.8059, 0.0373], ["O", 0.3247, 0.3877, 0.5774], ["Ge", 0.1942, 0.9188, 0.9805], ["O", 0.2127, 0.8762, 0.8445], ["Ge", 0.0619, 0.1308, 0.4425], ["O", 0.3396, 0.9825, 0.6554], ["Ge", 0.8242, 0.5854, 0.9591], ["O", 0.3012, 0.6747, 0.9437], ["O", 0.8443, 0.4637, 0.003], ["Ge", 0.9884, 0.5674, 0.2594], ["O", 0.7222, 0.4895, 0.3966], ["O", 0.4589, 0.5097, 0.2332], ["O", 0.9611, 0.0608, 0.7998], ["O", 0.4672, 0.5252, 0.9902], ["O", 0.9545, 0.8814, 0.1871], ["O", 0.2245, 0.3627, 0.1], ["Ge", 0.1904, 0.3289, 0.5909], ["O", 0.6598, 0.2738, 0.5733], ["O", 0.0327, 0.4778, 0.1594], ["O", 0.1885, 0.8758, 0.239], ["O", 0.4488, 0.8674, 0.8281], ["O", 0.7898, 0.0188, 0.2441], ["Ge", 0.6317, 0.5495, 0.4822], ["Ge", 0.9738, 0.463, 0.5164], ["Ge", 0.4591, 0.0701, 0.6478], ["O", 0.0822, 0.6825, 0.8327], ["O", 0.685, 0.564, 0.6209], ["O", 0.8257, 0.3567, 0.2435], ["O", 0.9576, 0.1737, 0.35], ["O", 0.1598, 0.2316, 0.4891], ["O", 0.4611, 0.1225, 0.0984], ["Ge", 0.3721, 0.488, 0.4972], ["O", 0.017, 0.517, 0.392], ["Ge", 0.4778, 0.2256, 0.0067], ["Ge", 0.0845, 0.0974, 0.8702], ["O", 0.8021, 0.9789, 0.6595], ["O", 0.2444, 0.5604, 0.7454], ["O", 0.061, 0.6879, 0.2518], ["O", 0.3519, 0.0342, 0.2839], ["O", 0.8453, 0.5777, 0.2309], ["Ge", 0.3363, 0.0699, 0.1443], ["Ge", 0.5652, 0.8817, 0.7405], ["O", 0.9207, 0.5606, 0.5988], ["Zr", 0.4349, 0.7874, 0.4626], ["Ge", 0.1468, 0.2437, 0.0738], ["O", 0.8312, 0.2577, 0.9337], ["Ge", 0.5125, 0.4623, 0.1125], ["O", 0.7353, 0.8464, 0.0929], ["O", 0.3822, 0.6153, 0.5614], ["O", 0.0955, 0.0109, 0.9854], ["Ge", 0.7996, 0.3088, 0.6191], ["O", 0.5113, 0.468, 0.4741], ["O", 0.804, 0.4043, 0.7238], ["O", 0.3154, 0.9565, 0.0582], ["Ge", 0.4444, 0.6488, 0.9375], ["Ge", 0.3422, 0.5731, 0.272], ["O", 0.6891, 0.8498, 0.8059], ["O", 0.0172, 0.2616, 0.1257], ["Ge", 0.8639, 0.0852, 0.5993], ["O", 0.7815, 0.8153, 0.3321], ["O", 0.1108, 0.2218, 0.9303], ["O", 0.2245, 0.1515, 0.1419], ["O", 0.5094, 0.0986, 0.514], ["Ge", 0.2971, 0.1981, 0.7862], ["Ge", 0.3218, 0.8814, 0.7511], ["Zr", 0.7967, 0.1662, 0.2893], ["Ge", 0.8138, 0.8926, 0.216], ["Ge", 0.0695, 0.8072, 0.1882], ["Ge", 0.1615, 0.4799, 0.0935], ["O", 0.657, 0.4702, 0.1426], ["O", 0.7654, 0.1988, 0.1203], ["O", 0.4801, 0.3317, 0.0968], ["O", 0.623, 0.686, 0.2104], ["Ge", 0.1902, 0.6022, 0.8705], ["O", 0.8762, 0.3559, 0.5046], ["O", 0.7566, 0.0403, 0.9369], ["Ge", 0.7533, 0.4693, 0.2574], ["O", 0.2039, 0.2851, 0.7283], ["O", 0.518, 0.749, 0.0127], ["O", 0.6982, 0.6371, 0.9896], ["O", 0.0952, 0.4255, 0.589], ["O", 0.8372, 0.6068, 0.8142], ["Ge", 0.0049, 0.7479, 0.9258], ["O", 0.2466, 0.5804, 0.1557], ["O", 0.9348, 0.6698, 0.0199], ["O", 0.289, 0.7671, 0.67], ["O", 0.5963, 0.2036, 0.9345], ["Zr", 0.88, 0.3316, 0.0781], ["O", 0.6427, 0.2, 0.3395], ["O", 0.5162, 0.8216, 0.6131], ["Ge", 0.6512, 0.7324, 0.0764], ["O", 0.934, 0.8452, 0.87], ["O", 0.1315, 0.5048, 0.951], ["O", 0.4668, 0.6439, 0.7922], ["O", 0.5722, 0.0192, 0.7231], ["O", 0.9977, 0.069, 0.5538], ["O", 0.5471, 0.852, 0.3632]]}, "run_times": ["r²SCAN and HSE06 on the channel in our DFT code, 2 runs (3 to 12 atoms): 24 to 45 s each on 16 vCPUs (AMD EPYC, Intel Xeon).", "melt, quench and vibrations of the glass with PET-MAD, 6 runs (114 atoms): 2,086 to 2,244 s each on 4 vCPUs (AMD EPYC).", "r²SCAN relaxation of the glass in our DFT code, 6 runs (114 atoms): 181 to 609 s each on 16 vCPUs (AMD EPYC, Intel Xeon).", "levels of the glass in our DFT code, once with HSE06 and twice with dielectric-dependent PBE0, 6 runs (114 atoms): 412 to 1,887 s each on 16 vCPUs (AMD EPYC, Intel Xeon).", "melt and quench of the film with PET-MAD, 16 runs (144 atoms): 1,118 to 3,330 s each on 4 vCPUs (AMD EPYC, Intel Xeon).", "relaxation of the sheet on the film with PET-MAD and D3, 16 runs (180 atoms): 287 to 1,591 s each on 4 vCPUs (AMD EPYC, Intel Xeon).", "r²SCAN+rVV10 relaxation of the stack in our DFT code, 16 runs (180 atoms): 99 to 253 s each on 16 vCPUs (AMD EPYC, Intel Xeon)."]}